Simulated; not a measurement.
{"title": "La dissolved in WSi₂", "series": ["Guests in WSi₂, on the Si site", "Guests in WSi₂, on the W site", "La in silicides, on a metal's site", "La in silicides, on a non-metal's site"], "method": "Plane-wave PAW DFT in our DFT code, in a neutral periodic cell of the ideal crystal, of fixed size, at 0 K, with no zero-point energy or spin–orbit coupling. The learned potential PET-OMat-S 1.0 proposed starting structures, and gives none of the values. r²SCAN relaxed them with quicker settings: a 2×2×2 k-mesh, a smearing of 0.2 eV, coarser grids, larger cores for a host's late metals, and plane waves that fade out around 390 eV. r²SCAN's energies are single points at those structures, on a 5×5×5 mesh (interpolated from a coarser one) with that cutoff at 390 eV and a search for lower electronic and magnetic states, and are extrapolated from a smearing of 0.1 eV to none. PBEsol, RPBE and optB86b-vdW gave single points on the coarse mesh, with spin only where r²SCAN has moments and with those structures stretched to each one's own lattice, and take r²SCAN's correction for the mesh.", "definitions": "A solution energy is that of putting one guest atom in the crystal, and is positive where that costs energy. The guest comes from double hexagonal close-packed La. A removed host atom goes to a reservoir at either of two limits. Each is where the host meets that pure element (body-centred cubic W; diamond-cubic Si) or, if that comes first, where the other element's vacancies cost nothing. Each method has its own limits, which are named as in r²SCAN. These are outer bounds, which ignore antisites, the host's other compounds and any that the guest would form. A relaxation volume is by how much the defect would swell the crystal at a fixed shape (which the bulk modulus also assumes), from the cell's pressure. The strain energy is roughly what that swelling would take off the solution energy, and hasn't been taken off. A route's highest saddle includes the making of any vacancy, and so is its activation energy in equilibrium, along its easiest direction. Routes and sites that aren't listed aren't compared, and may be lower.", "known_errors": "These solution energies haven't been checked against measurements. In compounds, activation energies were on average 51% off the measured ones, and 9 of 10 were too high. That misses our mark for the values. In tests, a final mesh 1.6 times as dense moved 9 solution energies by 0.03 eV on average (0.9% of their size, and 0.06 eV at most). Cells of twice the size moved 15 solution energies by 0.05 eV on average (1.4% of their size, and 0.19 eV at most). VASP in our DFT code's place moved 9 solution energies by 0.01 eV on average (0.3% of their size, and 0.03 eV at most).", "doubts": ["Some of these results are doubtful; see the notes after them."], "host": {"name": "WSi₂", "structure": "tetragonal MoSi₂ type", "space_group": "I4/mmm (139)", "r²SCAN lattice constants, Å": [3.212, 3.212, 7.804], "r²SCAN bulk modulus, GPa": 234, "supercell": "192 sites, at least 15.03 Å from their images", "formation energy, eV per atom": {"r²SCAN": -0.31, "PBEsol": -0.45, "RPBE": -0.3, "optB86b-vdW": -0.31}, "r²SCAN mean Bader charges, e": {"W": 0.09, "Si": -0.04}, "r²SCAN chemical potentials, in eV from the pure elements'": {"W-rich": {"W": 0.0, "Si": -0.47}, "Si-rich": {"W": -0.94, "Si": 0.0}}}, "sites": {"on the W site": {"solution energy, eV": {"against pure W": {"r²SCAN": 6.61, "PBEsol": 5.79, "RPBE": 5.58, "optB86b-vdW": 5.52}, "W-rich": {"r²SCAN": 6.61, "PBEsol": 5.79, "RPBE": 5.58, "optB86b-vdW": 5.52}, "Si-rich": {"r²SCAN": 5.68, "PBEsol": 4.45, "RPBE": 4.67, "optB86b-vdW": 4.6}}, "agreement": "r²SCAN, PBEsol, RPBE and optB86b-vdW put its value against pure W from 5.52 to 6.61 eV, a spread of 16% of r²SCAN's value.", "in r²SCAN": {"guest's nearest atoms' distances, Å": {"Si": [2.74, 2.74, 2.76, 2.76, 2.76, 2.76, 2.76, 2.76, 2.76, 2.76], "W": [3.26, 3.26, 3.26, 3.26]}, "guest's Bader charge, e": 0.82, "guest's Bader volume, Å³": 16.6, "guest's moment, μB": 0.0, "relaxation volume, Å³": 22.1, "those distances in the perfect crystal, Å": {"Si": [2.61, 2.61, 2.61, 2.61, 2.61, 2.61, 2.61, 2.61, 2.61, 2.61], "W": [3.21, 3.21, 3.21, 3.21]}, "guest's distance from the site, Å": 0.0, "largest move of a host atom, Å": 0.15, "strain energy of the fixed cell, eV": 0.14, "atoms around the guest (x y z from it, Å)": "Si 0.01 0.00 2.74; Si 0.01 0.00 -2.74; Si -1.71 1.71 1.33; Si -1.71 -1.71 1.33; Si -1.71 1.71 -1.33; Si -1.71 -1.71 -1.33; Si 1.71 1.71 -1.33; Si 1.71 1.71 1.33; Si 1.71 -1.71 1.33; Si 1.71 -1.71 -1.33; W -3.26 0.00 0.00; W 0.00 -3.26 0.00; W 0.00 3.26 0.00; W 3.26 0.00 0.00"}}, "on the Si site": {"solution energy, eV": {"against pure Si": {"r²SCAN": 5.87, "PBEsol": 5.62, "RPBE": 5.48, "optB86b-vdW": 5.22}, "W-rich": {"r²SCAN": 5.4, "PBEsol": 4.95, "RPBE": 5.03, "optB86b-vdW": 4.76}, "Si-rich": {"r²SCAN": 5.87, "PBEsol": 5.62, "RPBE": 5.48, "optB86b-vdW": 5.22}}, "agreement": "r²SCAN, PBEsol, RPBE and optB86b-vdW put its value against pure Si from 5.22 to 5.87 eV, a spread of 11% of r²SCAN's value.", "in r²SCAN": {"guest's nearest atoms' distances, Å": {"W": [2.52, 2.9, 2.9, 2.9, 2.9], "Si": [2.75, 2.75, 2.75, 2.75, 2.89, 3.2, 3.2, 3.2, 3.2]}, "guest's Bader charge, e": 0.85, "guest's Bader volume, Å³": 16.4, "guest's moment, μB": 0.0, "relaxation volume, Å³": 19.4, "those distances in the perfect crystal, Å": {"Si": [2.58, 2.63, 2.63, 2.63, 2.63, 3.21, 3.21, 3.21, 3.21], "W": [2.61, 2.61, 2.61, 2.61, 2.61]}, "guest's distance from the site, Å": 0.3, "largest move of a host atom, Å": 0.26, "strain energy of the fixed cell, eV": 0.11, "atoms around the guest (x y z from it, Å)": "W 0.00 0.00 -2.52; Si 1.79 -1.78 -1.08; Si -1.79 -1.79 -1.08; Si -1.78 1.79 -1.08; Si 1.79 1.79 -1.08; Si 0.00 0.00 2.89; W -1.68 -1.68 1.66; W -1.68 1.68 1.66; W 1.68 -1.68 1.66; W 1.68 1.68 1.66; Si 0.00 -3.19 0.32; Si -3.19 0.00 0.32; Si 3.19 0.00 0.32; Si 0.00 3.19 0.32"}}}, "compared": {"W-rich": {"lowest of these sites": {"r²SCAN": "Si site", "PBEsol": "Si site", "RPBE": "Si site", "optB86b-vdW": "Si site"}, "each route's highest saddle over the guest on its lowest site, or in a pair with a vacancy where that lies lower, eV": {"by Si vacancies": {"r²SCAN": 2.15, "PBEsol": 2.09, "RPBE": 2.0, "optB86b-vdW": 1.98}}, "such a pair's depth under the lowest site, with its vacancy paid for and with no clusters, eV": {"on Si sites": {"PBEsol": 0.91, "optB86b-vdW": 0.96}}}, "Si-rich": {"lowest of these sites": {"r²SCAN": "W site", "PBEsol": "W site", "RPBE": "W site", "optB86b-vdW": "W site"}, "each route's highest saddle over the guest on its lowest site, or in a pair with a vacancy where that lies lower, eV": {"by Si vacancies": {"r²SCAN": 2.15, "PBEsol": 3.01, "RPBE": 2.17, "optB86b-vdW": 2.11}}, "such a pair's depth under the lowest site, with its vacancy paid for and with no clusters, eV": {"on Si sites": {"PBEsol": -0.92, "RPBE": -0.17, "optB86b-vdW": -0.12}}}}, "notes_on_the_results": {"doubts": ["The route by Si vacancies has doubts, which its own record lists."]}, "run_times": ["r²SCAN relaxation of the perfect supercell, in our DFT code (192 atoms): 130 s on 16 vCPUs (AMD EPYC).", "r²SCAN single points at the full cutoff, on the fine mesh with a search for lower electronic states, and on the coarse mesh, in our DFT code, 3 runs (192 atoms): 682 to 1,048 s each on 32 vCPUs (AMD EPYC, Intel Xeon).", "single points in PBEsol, RPBE, optB86b-vdW, in our DFT code, 3 runs (192 atoms): 189 to 467 s each on 8 vCPUs (AMD EPYC, Intel Xeon).", "relaxations of a reference crystal or molecule in each functional, in our DFT code, 8 runs (1 to 8 atoms): 4 to 53 s each on 8 vCPUs (AMD EPYC).", "a search for single sites' forms with the learned potential PET-OMat-S 1.0, which only proposes structures, 2 runs (192 atoms): 87 to 89 s each on 4 vCPUs (Intel Xeon).", "r²SCAN relaxations of one site, in our DFT code, 2 runs (192 atoms): 214 to 464 s each on 8 vCPUs (AMD EPYC, Intel Xeon)."]}